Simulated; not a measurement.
{"formula": "GaAl7O12", "space_group": "R-3", "property": "core-level shift in X-ray photoemission", "of": {"line": "O 1s", "reference": "IrO₂, in space group 136"}, "method": {"name": "r²SCAN without spin–orbit coupling, with a core electron taken out of one atom in a supercell of 80 atoms, and the valence electrons relaxed (ΔSCF). Our own script subtracts the reference crystal's result", "program": "VASP 6.6.1, with our DFT code and pydefect 0.10.1 for a charged supercell's images", "known_error": "In our tests on 16 lines of oxides with a gap, 11 shifts were 0.4 to 1.5 eV above the measured ones, by 1.1 on average, and the others, which were Ti's and those of the narrow-gap Bi₂O₂Se, were up to 0.8 below them."}, "notes": ["The hole leaves the supercell charged. The screening part includes a correction of +0.74 eV for its periodic images, with the electrons' permittivity of 3.1 to 3.2 that our DFT code gives in r²SCAN.", "Counted from the valence band's top, as the known error's measurements of such crystals are too, a shift tells as much of that top as of the atom's charge. Counted from the Fermi level, as most spectra are, the line would lie higher by up to that top's real distance from the conduction band. The top is r²SCAN's, whose error differs between kinds of state, so a small shift between two crystals with unlike tops may be the functional's.", "The sites of O are numbered as the structure lists them, and a value without a site is the mean over its atoms.", "A positive shift is a higher binding energy than the reference's. The initial-state part is from the level's depth in the ground state, and the screening part is positive where the hole is screened less well than in the reference. Satellites, vibrations and surfaces are left out.", "The level's depth is from the crystal's own cell, and the screening part from two runs of the supercell with the same settings, with the hole and without. There the hole's atom is a species of its own, and the others may have softer PAW files.", "The reference was calculated at its measured structure.", "The remaining notes are on the crystal's structure and ground state.", "The gap in r²SCAN is typically 20 to 30% too narrow, by our tests."], "values": {"binding_energy_from_the_valence_band_top_eV": 528.64, "binding_energy_shift_eV": -1.36, "initial_state_part_eV": -4.02, "screening_part_eV": 2.66, "binding_energy_from_the_valence_band_top_by_site_eV": {"O1": 528.63, "O2": 528.56, "O3": 528.66, "O4": 528.7}, "binding_energy_shift_by_site_eV": {"O1": -1.37, "O2": -1.44, "O3": -1.34, "O4": -1.3}, "initial_state_part_by_site_eV": {"O1": -4.09, "O2": -4.04, "O3": -4.1, "O4": -3.85}, "screening_part_by_site_eV": {"O1": 2.72, "O2": 2.6, "O3": 2.75, "O4": 2.55}, "counted_from": "the valence band's top", "reference_counted_from": "the Fermi level"}, "structure": {"cell": {"a": 9.575, "c": 13.056}, "sites": [["Ga", "6c", 0, 0, 0.1435], ["Al", "6c", 0, 0, 0.3511], ["Al", "18f", 0.0017, 0.5011, 0.1475], ["Al", "18f", 0.0024, 0.5004, 0.3514], ["O", "18f", 0.0005, 0.347, 0.7513], ["O", "18f", 0.0025, 0.1565, 0.2523], ["O", "18f", 0.0138, 0.179, 0.5833], ["O", "18f", 0.0139, 0.8276, 0.0815]], "relaxed_in": "r²SCAN", "starting_structure": "an ordered model of a disordered alloy, made by putting other elements into a structure from the Materials Project or the Crystallography Open Database and relaxing it with the learned potential PET-OMat"}, "ground_state": {"method": "r²SCAN", "program": "our DFT code", "energy_above_hull_meV_per_atom": 8, "magnetic_order": "none"}, "run_times": {"this_property": ["Our DFT code, r²SCAN DFPT permittivity and Born charges with their ground state (40 atoms, 32 k-points, further k-points of its own for the field's response): 16 s on 16 vCPUs (AMD EPYC).", "pydefect, image-charge correction: 2 s on 4 vCPUs (AMD EPYC).", "Its runs, timed or not, include those on its reference."]}}